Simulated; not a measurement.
{"formula": "YHf3Ir2", "space_group": "Pmc2_1", "property": "Mössbauer parameters", "of": {"nucleus": "193Ir"}, "method": {"name": "r²SCAN", "program": "dft", "known_error": "These runs use's own PAW data, which differ from the ground state's."}, "notes": ["Spin–orbit coupling is left out, which can move the gradients at and beside Hf and Ir. In our tests it moved some heavy elements' by next to nothing, and Bi's in Bi₂Se₃ by over half."], "structure": {"cell": {"a": 4.527, "b": 8.2, "c": 6.753}, "sites": [["Y", "2a", 0, 0.0719, 0], ["Hf", "2a", 0, 0.3343, 0.3645], ["Hf", "2b", 0.5, 0.1796, 0.6558], ["Hf", "2b", 0.5, 0.4253, 0.0203], ["Ir", "2a", 0, 0.3469, 0.7562], ["Ir", "2b", 0.5, 0.17, 0.2661]], "relaxed_in": "r²SCAN", "starting_structure": "a calculated one from the Alexandria database"}, "values": {"sites": {"Ir1": {"isomer_shift_mm_per_s": 2.28, "quadrupole_splitting_mm_per_s": 3.83, "Vzz_1e21_V_per_m2": 24.5, "asymmetry": 0.31, "Vzz_axis": "at 22° to its shortest bond (to Hf)"}, "Ir2": {"isomer_shift_mm_per_s": 2.47, "quadrupole_splitting_mm_per_s": 4.42, "Vzz_1e21_V_per_m2": 27.4, "asymmetry": 0.53, "Vzz_axis": "towards a neighbouring Hf"}}, "mean_isomer_shift_mm_per_s": 2.37}, "ground_state": {"method": "r²SCAN", "program": "dft", "energy_above_hull_meV_per_atom": 22, "magnetic_order": "none"}, "notes_on_the_results": {"notes": ["The parameters are for atoms at rest. Velocities are for the γ ray of 73 keV. The splitting has the sign of eQVzz, for the ground level's tabulated quadrupole moment Q of +751 mb (Stone, IAEA, INDC(NDS)-0833, 2021). A site's number counts its element's sites in the structure's order.", "By Löwdin's projections in the DFT code, Ir1's d orbitals hold 7.95 electrons, and dxy + dx²−y² − (dxz + dyz)/2 − dz² is −0.05, with z along the axis of Vzz; Ir2's d orbitals hold 7.97 electrons, and dxy + dx²−y² − (dxz + dyz)/2 − dz² is 0.00, with z along the axis of Vzz. These counts move charge from anions to cations, so they compare only between sites with like neighbours, and to about 0.03 electron. A positive imbalance makes Vzz more positive, but uneven p orbitals, which aren't counted, often outweigh it.", "The isomer shift is against Ir metal, from the density at the nucleus by a straight line that is fitted to the measured shifts of 7 sites. So few sites make the known error itself unsure, and five of them are complex ions, which we calculated in salts of our own choice."]}, "run_times": {"this_property": ["r²SCAN single point with electric field gradients (12 atoms, 756 k-points): 5.1 min on 4 vCPUs (Intel Xeon).", "r²SCAN single point with electric field gradients on a coarser k-mesh as a check (12 atoms, 360 k-points): 95 s on 4 vCPUs (Intel Xeon).", "r²SCAN single point (12 atoms, 360 k-points): 29 s on 16 vCPUs (AMD EPYC).", "Together these used 34 vCPU-minutes."]}}